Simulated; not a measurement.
{"formula": "KScO2", "space_group": "R-3m", "property": "band gap under pressure", "method": {"name": "r²SCAN, from cells of slightly less and more volume with the shape and atoms relaxed, at 0 K", "program": "dft", "known_error": "In our tests of r²SCAN on nine mostly stiff crystals without moments, the gap's dE/d ln V was on average 1.0 eV from the measured one and its dE/dP 7 meV per GPa, though a soft crystal's error per GPa can be many times that."}, "notes": ["The remaining notes are on the crystal's structure and ground state.", "The gap in r²SCAN is typically 20 to 30% too narrow, by our tests."], "caution": "Some of these results are doubtful; see the notes after them.", "values": {"gap_slope_with_pressure_meV_per_GPa": 4.8, "gap_slope_with_log_volume_eV": -0.52, "least_direct_gap_slope_with_log_volume_eV": -0.57, "hydrostatic_bulk_modulus_GPa": 109}, "structure": {"cell": {"a": 3.213, "c": 18.314}, "sites": [["K", "3a", 0, 0, 0], ["Sc", "3b", 0, 0, 0.5], ["O", "6c", 0, 0, 0.226]], "relaxed_in": "r²SCAN", "starting_structure": "a calculated one from the Materials Project"}, "ground_state": {"method": "r²SCAN", "program": "dft", "energy_above_hull_meV_per_atom": 0, "band_gap_eV": 4.18, "magnetic_order": "none"}, "notes_on_the_results": {"notes": ["With 2% less and more volume (steps of 0.02 in ln V), and the shape and atoms relaxed, the pressure changes by +2.27 and −2.07 GPa, which is a bulk modulus of 109 GPa. Each 1% of volume changes a by 0.31% and c by 0.39%.", "The r²SCAN gap changes by +9 meV when squeezed and by −12 meV when stretched, so dE/d ln V is −0.52 eV and dE/dP is 4.8 meV per GPa.", "The least direct gap changes by +10 meV when squeezed and by −13 meV when stretched, so its dE/d ln V is −0.57 eV and its dE/dP is 5.3 meV per GPa.", "A slope of under 1 eV in the volume is within the method's error, so even its sign is unsure."]}, "run_times": {"this_property": ["r²SCAN relaxation in a fixed cell, 5 runs (4 atoms, 722 k-points): from 8 s (2 steps) to 12 s (1 step) on 4 vCPUs (AMD EPYC), summing to 49 s.", "r²SCAN single point with band energies, 3 runs (4 atoms, 196 k-points, bands at 60 k-points): 8 to 11 s each on 4 vCPUs (AMD EPYC), summing to 30 s.", "Together these used 5.3 vCPU-minutes."]}}